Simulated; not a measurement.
{"formula": "RuO2", "space_group": "P2_1/c", "property": "magnetic moments under pressure", "method": {"name": "r²SCAN, from cells of slightly less and more volume with the shape and atoms relaxed, at 0 K", "program": "dft", "known_error": "In our tests of r²SCAN on three strongly magnetic metals, the net moment's fall with pressure was within 12% of the measured one in two of them, but three times too small in YFe₂, and in 29 crystals whose d ln m/d ln V was 1 or more, another meta-GGA found no magnetic order in half, and typically differed by a factor of two in the rest."}, "notes": ["The remaining notes are on the crystal's structure and ground state.", "Without a U, r²SCAN can turn an insulating oxide or halide with moments into a metal.", "r²SCAN can give a metal moments that are too large, or that the real one lacks, and can choose the wrong order."], "caution": "The crystal's structure or ground state is in some doubt; see the notes after the results.", "structure": {"cell": {"a": 4.921, "b": 4.493, "c": 5.547, "beta": 95.49}, "sites": [["Ru", "4e", 0.2349, 0.0057, 0.1266], ["O", "4e", 0.085, 0.7257, 0.8793], ["O", "4e", 0.4154, 0.2174, 0.8696]], "relaxed_in": "r²SCAN", "starting_structure": "a calculated one from the Open Quantum Materials Database"}, "values": {"log_moment_slope_with_log_volume": 3.13, "hydrostatic_bulk_modulus_GPa": 251}, "measured": ["Measured on RuO2 (rutile, P42/mnm): bulk modulus 270 GPa (K' assumed 4).", "Measured on RuO2 (phase not stated): bulk modulus 270 GPa (single crystal, isothermal, K' assumed 4, diamond anvil cell XRD).", "Measured on RuO2 (P42/mnm): bulk modulus 270 GPa."], "ground_state": {"method": "r²SCAN", "program": "dft", "energy_above_hull_meV_per_atom": 42, "magnetic_order": "antiferromagnetic"}, "notes_on_the_results": {"notes": ["With 2% less and more volume (steps of 0.02 in ln V), and the shape and atoms relaxed, in the same magnetic order, the pressure changes by +5.26 and −4.78 GPa, which is a bulk modulus of 251 GPa. Each 1% of volume changes a by 0.25%, b by 0.49% and c by 0.25%, and the angles too.", "The integral of the spin density's size, which is 0.25 μB per atom, changes by −6.16% when squeezed and by +6.37% when stretched, so d ln m/d ln V is 3.13.", "The remaining notes are on the crystal's structure and ground state.", "The crystal lies 42 meV per atom above another structure of this formula, a measured one (COD 9007541) in space group P4_2/mnm.", "The ground state leaves out spin–orbit coupling, which is strong on Ru, and can change or remove the moments, and with them the order and any gap."]}, "run_times": {"this_property": ["r²SCAN relaxation in a fixed cell, 7 runs (12 atoms, 720 k-points, spin-polarised): from 33 s (2 steps) to 1.8 min (6 steps) on 16 vCPUs (AMD EPYC), summing to 9.6 min."]}}